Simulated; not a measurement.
{"formula": "K2Hg(SO4)2", "space_group": "R-3m", "property": "effective masses", "method": {"name": "r²SCAN without spin–orbit coupling or phonons, as the bare bands' conductivity masses, averaged over each edge's carriers at 300 K", "program": "The DFT code and BoltzTraP2 26.3.1", "known_error": "We have no test on bands as narrow as its holes', whose masses depend strongly on the functional, and whose real carriers often hop as small polarons, while in our tests the electrons' masses of 12 semiconductors were 8% off HSE06's."}, "notes": ["A carrier's mass is the harmonic mean over directions.", "The distance to the next band is the least at one k-point, among the states within 0.1 eV of the edge.", "Spin–orbit coupling on its heavy atoms can change the masses markedly.", "The remaining notes are on the crystal's structure and ground state.", "The gap in r²SCAN is typically 20 to 30% too narrow, by our tests."], "values": {"electron_mass_mₑ": 0.57, "electron_masses_by_direction_mₑ": {"in the ab plane": 0.44, "along c": 1.4}, "electron_density_of_states_mass_mₑ": 0.62, "effective_density_of_conduction_states_at_300_K_per_cm3": 1.2e+19, "conduction_bottom_at": "Γ", "distance_to_the_next_conduction_band_eV": "over 5", "hole_mass_mₑ": 4.2, "hole_masses_by_direction_mₑ": {"in the ab plane": 3.5, "along c": 7.5}, "hole_density_of_states_mass_mₑ": 8.0, "effective_density_of_valence_states_at_300_K_per_cm3": 5.6e+20, "valence_top_at": "Γ", "distance_to_the_next_valence_band_eV": 0.0}, "structure": {"cell": {"a": 5.417, "c": 20.261}, "sites": [["K", "6c", 0, 0, 0.1981], ["Hg", "3a", 0, 0, 0], ["S", "6c", 0, 0, 0.3947], ["O", "6c", 0, 0, 0.3231], ["O", "18h", 0.1496, 0.8504, 0.5794]], "relaxed_in": "r²SCAN", "starting_structure": "a calculated one, made by putting other elements into a structure from the Materials Project or the Crystallography Open Database and relaxing it with the learned potential PET-OMat"}, "ground_state": {"method": "r²SCAN", "program": "dft", "energy_above_hull_meV_per_atom": 0, "magnetic_order": "none"}, "notes_on_the_results": {"notes": ["Electrons, whose edge lies at Γ: 0.44 mₑ in the ab plane and 1.40 along c, with a harmonic mean of 0.57. Their density-of-states mass, with all bands and valleys, is 0.62 mₑ. At the edge's own wavevector, the next band lies 5.65 eV higher. Among the states within 0.1 eV of the edge, that vertical distance falls to about 5.34 eV.", "Two bands meet at the valence top, to within 5 meV."]}, "run_times": {"this_property": ["r²SCAN single point with band energies (13 atoms, 108 k-points, bands at 40 k-points): 15 s on 4 vCPUs (Intel Xeon).", "r²SCAN single point with band energies, 4 runs (13 atoms, 108 k-points): from 4 s (bands at 131 k-points) to 15 s (bands at 320 k-points) on 16 vCPUs, summing to 43 s.", "BoltzTraP2, band interpolation and Boltzmann transport (13 atoms, 7 bands, 358 irreducible k-points): 7 s on 4 vCPUs (AMD EPYC).", "Together these used 13 vCPU-minutes."]}}